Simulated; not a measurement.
{"formula": "Y2Ir3ZnGa4", "space_group": "P-4m2", "property": "plasma frequency and Fermi velocity", "method": {"name": "r²SCAN", "program": "The DFT code and BoltzTraP2 26.3.1", "known_error": "In our tests on 28 metals, its plasma frequencies missed the measured ones by 13% in the median and were mostly too high, most of all in the magnets Fe and FeSn, at 1.7 and 2.6 times the measured."}, "notes": ["BoltzTraP2 interpolated the bands from 760 irreducible k-points. The sums over the Fermi surface are at 300 K, without spin–orbit coupling. The plasma frequency is Drude's, unscreened. All electrons are taken to have one mean free path λ, which isn't calculated. Correlations that make electrons heavier are left out."], "structure": {"cell": {"a": 4.013, "c": 11.086}, "sites": [["Y", "2g", 0, 0.5, 0.2565], ["Ir", "1a", 0, 0, 0], ["Ir", "2g", 0, 0.5, 0.6391], ["Zn", "1b", 0.5, 0.5, 0], ["Ga", "1c", 0.5, 0.5, 0.5], ["Ga", "1d", 0, 0, 0.5], ["Ga", "2g", 0, 0.5, 0.8636]], "relaxed_in": "r²SCAN", "starting_structure": "a calculated one from the Alexandria database"}, "values": {"plasma_frequency_eV": 4.43, "rms_fermi_velocity_1e5_m_per_s": 5.33, "resistivity_times_mean_free_path_1e-16_ohm_m2": 13.9, "lowest_plasma_frequency_eV": 2.45, "highest_plasma_frequency_eV": 5.14, "resistivity_times_mean_free_path_along_best_axis_1e-16_ohm_m2": 10.4, "resistivity_times_mean_free_path_along_worst_axis_1e-16_ohm_m2": 42.3}, "ground_state": {"method": "r²SCAN", "program": "dft", "energy_above_hull_meV_per_atom": 80, "magnetic_order": "none"}, "notes_on_the_results": {"notes": ["The plasma frequency is 5.14 eV in the ab plane and 2.45 along c, with a root mean square of 4.43. On their own k-mesh, these sums have 0.47 states per eV and atom at the Fermi level.", "The resistivity times λ is 10.4 × 10⁻¹⁶ Ω m² in the ab plane and 42.3 along c, with a harmonic mean of 13.9."]}, "run_times": {"this_property": ["r²SCAN single point with band energies (10 atoms, 256 k-points, bands at 50 k-points): 20 s on 4 vCPUs (AMD EPYC).", "r²SCAN single point with band energies, 6 runs (10 atoms, 256 k-points): from 14 s (bands at 126 k-points) to 49 s (bands at 760 k-points) on 16 vCPUs (AMD EPYC), summing to 2.8 min.", "BoltzTraP2, band interpolation and Boltzmann transport, 4 runs (10 atoms, 9 bands): from 4 s (50 irreducible k-points) to 7 s (760 irreducible k-points) on 4 vCPUs (AMD EPYC), summing to 20 s.", "Together these used 47 vCPU-minutes."]}}